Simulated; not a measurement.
{"formula": "Tl3VF6", "space_group": "R-3m", "property": "magnetocrystalline anisotropy and orbital moments", "method": {"name": "r²SCAN with spin–orbit coupling, by second variation with a local stand-in for r²SCAN's exchange–correlation kernel in the spins' response", "program": "dft", "known_error": "On insulators with first-row d³ or high-spin d⁵ ions in our tests, it missed the measured anisotropy by up to 0.35 meV per magnetic atom."}, "notes": ["These values belong to the calculated collinear order, which may well not be the real one, and another order would have others.", "The finest k-mesh has 1,600 points, with 113 empty bands and a smearing of 0.1 eV.", "The remaining notes are on the crystal's structure and ground state.", "In our tests on five chlorides and bromides, the gap in r²SCAN with a U was up to 1.5 eV too narrow. We have tested no fluoride, whose gap may be several eV too narrow.", "r²SCAN+U can choose the wrong magnetic order, or give one to a crystal that really has none.", "With a U, an order of the d orbitals can distort a crystal far more than it really does."], "caution": "Some of these results are doubtful; see the notes after them.", "values": {"anisotropy_constant_MJ_per_m3": null}, "structure": {"cell": {"a": 6.021, "c": 18.476}, "sites": [["Tl", "3a", 0, 0, 0], ["Tl", "6c", 0, 0, 0.2198], ["V", "3b", 0, 0, 0.5], ["F", "18h", 0.1562, 0.8438, 0.5578]], "relaxed_in": "r²SCAN+U (U = 1 eV on V)", "starting_structure": "a calculated one from the Materials Cloud three-dimensional crystals database, as copied in the data set Massive Atomic Diversity"}, "ground_state": {"method": "r²SCAN+U", "program": "dft", "energy_above_hull_meV_per_atom": 3, "magnetic_order": "ferromagnetic", "kind_of_order_is_decided_in_this_method": false}, "notes_on_the_results": {"notes": ["None of the figures below is given as a value, since r²SCAN loses the gap that the crystal has in its ground state.", "Spin–orbit coupling is added to the collinear state by second variation. In r²SCAN the spin moments within atomic spheres are V 1.55 μB. This calculation leaves out the U, so its moments and gap differ from the ground state's. The net spin moment gives μ₀M = 0.12 T.", "The easy axis comes out as c. Spins at right angles to it, along a, cost 1.01 meV per magnetic atom more, so K = 0.83 MJ/m³, to within about 0.90 from the k-points and their smearing.", "Orbital moments within atomic spheres, in second variation, with the spins along c and then along a, and positive where parallel to the atom's spin: V −0.158 and −0.044 μB.", "The remaining notes are on the crystal's structure and ground state.", "The crystal's relaxation moved far from the starting structure.", "The crystal's relaxation began in space group Fm-3m with 10 atoms in the primitive cell, and didn't keep that symmetry.", "The magnetic order is undecided, since the lowest states are too close to rank with confidence."]}, "run_times": {"this_property": ["r²SCAN single point with force-theorem magnetic anisotropy (10 atoms, 4×4×4 k-mesh, spin-polarised): 32 s on 4 vCPUs (AMD EPYC).", "r²SCAN single point with force-theorem magnetic anisotropy, 2 runs (10 atoms, 200 k-points, spin-polarised): 20 s and 72 s (1,600-point k-mesh for the non-self-consistent bands) on 16 vCPUs (AMD EPYC).", "pymatgen, Ewald sums of magnetic dipoles: 1 s on 4 vCPUs (AMD EPYC).", "Together these used 27 vCPU-minutes."]}}